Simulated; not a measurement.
{"formula": "LaS2", "space_group": "Pnma", "property": "Bader charges", "method": {"name": "r²SCAN, with Bader's analysis of the density", "program": "our DFT code", "known_error": "In our tests on over 100 crystals, our DFT code's and VASP's mean charges of an element differed by 0.01 e in the median, and by about 0.3 e at most, in perchlorates, where our DFT code's match a calculation with all the electrons."}, "notes": ["Sites are numbered by element in the order of the structure's list, and are given only where an element's atoms differ by 0.05 e or more.", "A Bader charge is not an oxidation state: in a salt it's usually smaller, and in an alloy it also counts how the atoms share the space.", "Our own script averages the atoms' charges, and gives any maximum of the density on a bond between two like atoms of a non-metal or metalloid to those atoms."], "structure": {"cell": {"a": 8.185, "b": 16.42, "c": 4.165}, "sites": [["La", "8d", 0.1301, 0.1116, 0.2161], ["S", "4c", 0.0995, 0.25, 0.6591], ["S", "4c", 0.3939, 0.25, 0.1432], ["S", "8d", 0.1255, 0.5672, 0.2378]], "relaxed_in": "r²SCAN", "starting_structure": "a calculated one from the Materials Project"}, "values": {"mean_charges_e": {"La": 1.92, "S": -0.96}, "charges_of_unlike_sites_e": {"S1": -0.63, "S2": -0.65, "S3": -1.28}, "mean_basin_volumes_Å3": {"La": 20.2, "S": 24.9}}, "ground_state": {"method": "r²SCAN", "program": "our DFT code", "energy_above_hull_meV_per_atom": 0, "magnetic_order": "none"}, "notes_on_the_results": {"notes": ["The remaining notes are on the crystal's structure and ground state.", "The crystal's relaxation began in space group Pna2_1 with 24 atoms in the primitive cell, and ended within 0.03 Å of the higher symmetry of space group Pnma.", "At its size, the gap in r²SCAN is typically 20 to 40% too narrow, by our tests, and can be under half the real one."]}, "run_times": {"this_property": ["Our DFT code, r²SCAN single point with Bader charges (24 atoms, 80 k-points): 14 s on 16 vCPUs (AMD EPYC)."]}}